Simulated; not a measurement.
{"formula": "Mg11Cu4In9", "space_group": "Cmmm", "property": "plasma frequency and Fermi velocity", "method": {"name": "r²SCAN", "program": "The DFT code and BoltzTraP2 26.3.1", "known_error": "In our tests on 28 metals, its plasma frequencies missed the measured ones by 13% in the median and were mostly too high, most of all in the magnets Fe and FeSn, at 1.7 and 2.6 times the measured."}, "notes": ["BoltzTraP2 interpolated the bands from 9766 irreducible k-points. The sums over the Fermi surface are at 300 K, without spin–orbit coupling. The plasma frequency is Drude's, unscreened. All electrons are taken to have one mean free path λ, which isn't calculated. Correlations that make electrons heavier are left out."], "structure": {"cell": {"a": 13.485, "b": 20.123, "c": 3.604}, "sites": [["Mg", "2a", 0, 0, 0], ["Mg", "4g", 0.3132, 0, 0], ["Mg", "4i", 0, 0.158, 0], ["Mg", "4i", 0, 0.3745, 0], ["Mg", "8p", 0.2458, 0.1705, 0], ["Cu", "8q", 0.1488, 0.4001, 0.5], ["In", "2c", 0.5, 0, 0.5], ["In", "8q", 0.1102, 0.262, 0.5], ["In", "8q", 0.1469, 0.0746, 0.5]], "relaxed_in": "r²SCAN", "starting_structure": "a calculated one from the Alexandria database"}, "values": {"plasma_frequency_eV": 6.24, "rms_fermi_velocity_1e5_m_per_s": 9.38, "resistivity_times_mean_free_path_1e-16_ohm_m2": 12.9, "lowest_plasma_frequency_eV": 5.01, "highest_plasma_frequency_eV": 7.95, "resistivity_times_mean_free_path_along_best_axis_1e-16_ohm_m2": 8.95, "resistivity_times_mean_free_path_along_worst_axis_1e-16_ohm_m2": 17.4}, "ground_state": {"method": "r²SCAN", "program": "dft", "energy_above_hull_meV_per_atom": 25, "magnetic_order": "none"}, "notes_on_the_results": {"notes": ["The plasma frequency is 7.95 eV along c, 5.33 along a and 5.01 along b, with a root mean square of 6.24. On their own k-mesh, these sums have 0.34 states per eV and atom at the Fermi level.", "The resistivity times λ is 8.95 × 10⁻¹⁶ Ω m² along c, 15.6 along a and 17.4 along b, with a harmonic mean of 12.9."]}, "run_times": {"this_property": ["r²SCAN single point with band energies, 29 runs (24 atoms, 108 k-points): from 21 s (bands at 36 k-points) to 3.3 min (bands at 814 k-points) on 16 vCPUs, summing to 49 min.", "BoltzTraP2, band interpolation and Boltzmann transport, 5 runs (24 atoms): from 5 s (13 bands, 36 irreducible k-points) to 29 s (13 bands, 1,350 irreducible k-points) on 4 vCPUs (AMD EPYC), summing to 71 s.", "BoltzTraP2, band interpolation and Boltzmann transport, 2 runs (24 atoms, 14 bands): 73 s (3,700 irreducible k-points) and 5.4 min (9,766 irreducible k-points) on 32 vCPUs.", "Together these used 17 vCPU-hours."]}}